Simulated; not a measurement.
{"property": "formation energy and charge levels of a defect in a 2D semiconductor or insulator", "host": "monolayer WS₂ (2H)", "formula": "WS2", "defect": "Cu on a site of W beside an adatom of H", "symbol": "Cu_W–H_ad", "series": ["Atoms on a site of W, beside an adatom of H, in monolayer WS₂, with what is put in changing", "Monolayers with Cu on the site of a cation beside H as an adatom, with the host changing"], "method": "Plane-wave PAW DFT in our DFT code, on a free-standing monolayer that repeats only in its plane, with no symmetry and no vibrations. r²SCAN+rVV10 made 147 rough relaxations in a cell of 48 sites at one k-point, from different sites, remade bonds, random moves and net spins, and from the lowest neutral shapes among 120 relaxations in a learned potential. The search had no starts from the learned potential PET-MAD. In 3,051 other cases its starts gave a neutral form over 0.1 eV (4% of a typical gap) below the other first starts' in 1.0%, and such a form of another defect in 2.4%. That test covered only neutral states. r²SCAN+rVV10 relaxed the lowest few at each charge in the main cell of 108 sites at Γ, and HSE06, which has no dispersion here, relaxed the lowest few of those, and each charge's shape at the next. r²SCAN+rVV10 also tried HSE06's lowest. rev-vdW-DF2 relaxed only r²SCAN+rVV10's lowest, or failing that HSE06's. Each of these three functionals has its own lattice, which is held. Forces were brought under 0.025 eV/Å. The charges from −2 to +2 were tried. The screened hybrid is a single point on HSE06's structure. It is r²SCAN with a share of exact exchange that follows the sheet's calculated screening, from 7% at short range to 100% at long range. Spin–orbit coupling is only in the values that name it, which are single points with any moment along the normal. Each listed charge's lowest state in the main cell was tested by our DFT code's search for lower electronic states. A charged cell is corrected to a lone defect by our own form of the dielectric-slab correction (after Komsa and others, Phys. Rev. X 4, 031044), with r²SCAN+rVV10's static polarisabilities and the far atoms' potentials.", "lab_check_and_known_error": "This kind missed its lab check for levels, sites and ionisation energies, and passed it for the type of doping. The levels were measured by tunnelling in Mo and W dichalcogenides on substrates, while these sheets are free, and are themselves uncertain by 0.1 to 0.35 eV. With spin–orbit shifts added, HSE06's one-electron levels missed 21 measured depths by 0.30 eV on average (14% of the gap, against a mark of 10%), mostly by being shallower, and ordered 87% of clearly different pairs rightly. Its charge transition levels missed 12 by 0.29 eV (15%), the screened hybrid's by 0.27 (14%), and both ordered only 55% rightly. HSE06 had the measured type of doping in 24 of 26 cases, and the site, shape or spin in 10 of 14, some of them measured on thicker crystals, and two hosts' ionisation energies missed by 3% on average. Before doubtful measurements were set aside those were 25 of 29, 10 of 15 and, for three hosts, 6%. No formation energy was checked against a measurement. In r²SCAN+rVV10, and mostly in Mo and W dichalcogenides, a cell about twice as large moved formation energies and levels by 0.02 eV on average (under 1% of the mean energy or gap), though a shallow carrier's can move by 0.2. In that functional VASP repeated 49 formation energies to 0.02 eV on average (0.7% of their mean size), and 99 levels to under 0.01 eV (0.3% of the gap). In 59 cases from across this kind, a search with three times the starts found an HSE06 state that was over 0.1 eV lower (4% of a typical gap) at 10 of 195 charges, by up to 0.85 eV, though at none in a Mo or W dichalcogenide.", "definitions": "A defect counts as named while its guests stay near their sites and no other atom leaves its own by most of a bond. Other defects of the same atoms, such as swaps, weren't searched in full. Charge transition levels are thermodynamic, between the lowest shapes and spins found at each charge, and include the weakly screened energy of charging a sheet in vacuum. Of the band gaps, only the screened hybrid's and G₀W₀'s have that energy too, so a level just beyond another method's edge (a negative depth) can be inside a free sheet's gap. The screened hybrid's depths can be a few tenths of an eV too large, as its gap is mostly wider than G₀W₀'s and lacks spin–orbit coupling. A substrate or a dielectric would narrow the gap, and make donors and acceptors shallower. A carrier spreads over the cell if its mean weight on the outer half of the atoms is over 60% of that on all. A charge that is only such a carrier isn't counted, and a method that doesn't hold a charge has no value for its levels. A defect that is positive at mid-gap acts as a donor, and one that is negative as an acceptor, while a neutral one may still be a deep trap. There two charges are given where a level lies within 0.1 eV, and a neutral defect's spread carrier counts as given up. The screening length is 2π times the in-plane polarisability. One-electron levels are Kohn–Sham eigenvalues above that method's valence band, aligned by the far atoms with no charge correction. They're among the ten bands on either side of the last filled one, less those that spread over the cell. Without spin or spin–orbit coupling each holds two electrons. HSE06's solid reservoirs have r²SCAN+rVV10's cells, which are scaled to its own minimum unless they hold layers, chains or molecules. In a limit that is rich in one of the host's elements, the monolayer sets the other's, and no further compound is considered. A method in which the monolayer is unstable against its elements has no such limits. Heights count from the bent sheet, and nearest atoms are in Å from the defect's middle, with z along the normal. Moments are Hirshfeld's. A small v is a vacancy.", "notes": ["Cu_W–H_ad(+1) has another spin within 0.05 eV in HSE06, so its spin is undecided.", "In HSE06 the level to the charge +2 lies well inside the valence band, and isn't listed.", "In the screened hybrid the charge -2 is stable over less than 0.15 eV, which is within the method's error."], "host_values": {"lattice_constants_Å": {"HSE06": [3.159], "r²SCAN+rVV10": [3.17], "rev-vdW-DF2": [3.173]}, "bonds_in_HSE06_Å": {"W–S": [2.4]}, "band_gap_eV": {"HSE06": 2.36, "screened hybrid": 2.93, "r²SCAN+rVV10": 1.97, "rev-vdW-DF2": 1.86, "r²SCAN+rVV10 with spin–orbit coupling": 1.71, "G₀W₀ from r²SCAN, on HSE06's structure": 2.7}, "valence_band_from_the_vacuum_eV": {"HSE06": -6.11, "screened hybrid": -6.43, "r²SCAN+rVV10": -5.95, "rev-vdW-DF2": -5.93, "r²SCAN+rVV10 with spin–orbit coupling": -5.72}, "static_screening_length_in_r²SCAN+rVV10_Å": 37.7, "formation_energy_eV_per_formula_unit": {"HSE06": -2.74, "r²SCAN+rVV10": -2.55, "rev-vdW-DF2": -2.49}}, "formation_energy_when_neutral_eV": {"from fcc Cu, H₂ gas and bcc W": {"HSE06": 5.7, "r²SCAN+rVV10": 5.29, "rev-vdW-DF2": 5.46}, "on the two limits": "They are lower bounds, since a guest's own compounds with the host's elements may form first, which can raise them by several eV.", "W-rich, with Cu from fcc Cu and H from H₂ gas": {"HSE06": 5.7, "r²SCAN+rVV10": 5.29, "rev-vdW-DF2": 5.46}, "S-rich, with Cu from fcc Cu and H from H₂ gas": {"HSE06": 2.95, "r²SCAN+rVV10": 2.75, "rev-vdW-DF2": 2.96}}, "energy_to_part_it_into_its_two_neutral_defects_eV": {"HSE06": 2.43, "r²SCAN+rVV10": 2.29, "rev-vdW-DF2": 2.03}, "charge_with_the_Fermi_level_at_mid_gap": {"HSE06": "0", "screened hybrid": "0", "r²SCAN+rVV10": "0", "rev-vdW-DF2": "0"}, "charges_stable_within_the_gap": {"HSE06": [1, 0, -1], "screened hybrid": [1, 0, -1, -2]}, "charge_transition_levels": [{"transition": "(+1/0)", "from_the_vacuum_eV": {"HSE06": -5.71, "screened hybrid": -5.71, "r²SCAN+rVV10": -5.68, "rev-vdW-DF2": -5.67, "r²SCAN+rVV10 with spin–orbit coupling": -5.65}, "above_the_valence_band_eV": {"HSE06": 0.4, "screened hybrid": 0.72, "r²SCAN+rVV10": 0.27, "rev-vdW-DF2": 0.26, "r²SCAN+rVV10 with spin–orbit coupling": 0.07}, "below_the_conduction_band_eV": {"HSE06": 1.96, "screened hybrid": 2.21, "r²SCAN+rVV10": 1.7, "rev-vdW-DF2": 1.6, "r²SCAN+rVV10 with spin–orbit coupling": 1.64}}, {"transition": "(0/-1)", "from_the_vacuum_eV": {"HSE06": -4.6, "screened hybrid": -4.62, "r²SCAN+rVV10": -4.64, "rev-vdW-DF2": -4.78, "r²SCAN+rVV10 with spin–orbit coupling": -4.64}, "above_the_valence_band_eV": {"HSE06": 1.51, "screened hybrid": 1.81, "r²SCAN+rVV10": 1.32, "rev-vdW-DF2": 1.15, "r²SCAN+rVV10 with spin–orbit coupling": 1.08}, "below_the_conduction_band_eV": {"HSE06": 0.85, "screened hybrid": 1.12, "r²SCAN+rVV10": 0.66, "rev-vdW-DF2": 0.71, "r²SCAN+rVV10 with spin–orbit coupling": 0.63}}, {"transition": "(-1/-2)", "from_the_vacuum_eV": {"HSE06": -3.61, "screened hybrid": -3.63, "r²SCAN+rVV10": -3.65, "rev-vdW-DF2": -3.73, "r²SCAN+rVV10 with spin–orbit coupling": -3.64}, "above_the_valence_band_eV": {"HSE06": 2.51, "screened hybrid": 2.8, "r²SCAN+rVV10": 2.3, "rev-vdW-DF2": 2.2, "r²SCAN+rVV10 with spin–orbit coupling": 2.08}, "below_the_conduction_band_eV": {"HSE06": -0.15, "screened hybrid": 0.13, "r²SCAN+rVV10": -0.33, "rev-vdW-DF2": -0.34, "r²SCAN+rVV10 with spin–orbit coupling": -0.37}}], "agreement_of_the_methods": "HSE06, r²SCAN+rVV10 and rev-vdW-DF2 agree on the sign of the formation energy from the elements, and span 0.41 eV, or 7% of the largest. HSE06, screened hybrid, r²SCAN+rVV10 and rev-vdW-DF2 agree on its charge at mid-gap. From the vacuum, the 4 functionals' (+1/0) levels span 0.04 eV, or 2% of HSE06's gap. From the vacuum, the 4 functionals' (0/-1) levels span 0.18 eV, or 8% of HSE06's gap. From the vacuum, the 4 functionals' (-1/-2) levels span 0.12 eV, or 5% of HSE06's gap.", "states": [{"charge": 1, "method": "HSE06", "net_spin_μB": 3, "structure": "One Cu lies 0.20 Å along the normal and 0.43 Å sideways from a site of W, with 5 S at 2.30 (×2), 2.36 (×2) and 2.39 Å and 4 W at 2.87 (×2) and 3.28 (×2) Å. From it, that site's other neighbours are 1 S at 3.05 Å. One H lies 1.13 Å beyond the sheet's outer plane of atoms, leaning from its nearest atom, with 1 S at 1.35 Å. The Cu and the H are 4.38 Å apart.", "largest_moments_μB": ["Cu 0.42", "W 0.34", "W 0.34", "W 0.32", "W 0.32", "S 0.19", "S 0.19"], "Bader_charges_e": ["Cu +0.60", "H +0.03"], "one_electron_levels_in_the_gap_eV": {"HSE06": ["0.15: up, filled, 64% on W, 34% on S", "0.24: up, filled, 57% on W, 39% on S", "1.01: up, empty, 54% on W, 38% on S, 8% on Cu", "1.12: down, empty, 56% on W, 37% on S, 7% on Cu", "1.18: down, empty, 46% on W, 44% on S, 10% on Cu", "1.34: down, empty, 62% on S, 26% on Cu, 12% on W", "1.40: down, empty, 60% on W, 35% on S"], "r²SCAN+rVV10 with spin–orbit coupling": ["0.14: filled", "0.47 (×2): empty", "0.58: empty", "0.70: empty", "0.74: empty"]}, "charge_correction_eV": 0.79, "nearest_atoms": ["Cu 1.40 0.81 -0.20", "H -1.40 -0.81 2.76", "S -0.63 -0.36 1.75", "S -0.45 -0.26 -1.26", "S 2.73 -0.41 -1.63", "S 1.01 2.57 -1.63", "S 1.03 2.45 1.45", "S 2.63 -0.34 1.45", "S -3.78 -0.32 1.64", "S -2.17 -3.11 1.64", "W 4.26 0.53 -0.07", "W 2.59 3.42 -0.07", "W -2.20 0.60 0.12", "W -0.58 -2.21 0.12", "W -0.59 3.41 -0.02", "W 2.66 -2.21 -0.02", "S 4.18 2.41 -1.60", "S -2.13 2.47 1.59", "S 1.07 -3.08 1.60", "S 4.15 2.40 1.47"], "next_states_found": [{"higher_by_eV": {"HSE06": 0.03}, "net_spin_μB": 1, "structure": "One Cu lies 0.20 Å along the normal and 0.46 Å sideways from a site of W, with 5 S at 2.30 (×2), 2.34 (×2) and 2.38 Å and 4 W at 2.85 (×2), 3.27 and 3.29 Å. From it, that site's other neighbours are 1 S at 3.07 Å. One H lies 1.14 Å beyond the sheet's outer plane of atoms, leaning from its nearest atom, with 1 S at 1.35 Å. The Cu and the H are 4.40 Å apart. Its moments are opposed (a broken-symmetry state), so this isn't a true gap between multiplets."}]}, {"charge": 0, "method": "HSE06", "net_spin_μB": 4, "structure": "One Cu lies 0.19 Å along the normal and 0.44 Å sideways from a site of W, with 5 S at 2.29 (×2), 2.34 (×2) and 2.44 Å and 4 W at 2.86 (×2) and 3.25 (×2) Å. From it, that site's other neighbours are 1 S at 3.05 Å. One H lies 1.12 Å beyond the sheet's outer plane of atoms, leaning from its nearest atom, with 1 S at 1.35 Å. The Cu and the H are 4.40 Å apart.", "largest_moments_μB": ["Cu 0.54", "W 0.39", "W 0.39", "W 0.30", "W 0.30", "W 0.25", "W 0.25"], "Bader_charges_e": ["Cu +0.63", "H +0.01"], "one_electron_levels_in_the_gap_eV": {"HSE06": ["0.28: up, filled, 61% on W, 37% on S", "0.39: up, filled, 54% on W, 41% on S", "0.54: up, filled, 55% on W, 37% on S, 8% on Cu", "1.38: down, empty, 59% on W, 37% on S", "1.47: down, empty, 51% on W, 42% on S, 7% on Cu", "1.65: down, empty, 58% on W, 34% on S, 7% on Cu", "1.79: down, empty, 61% on S, 31% on Cu, 7% on W"], "r²SCAN+rVV10 with spin–orbit coupling": ["0.10: filled", "0.28: filled", "0.42: filled", "0.72: empty", "0.88: empty", "0.95: empty", "1.01: empty"]}, "nearest_atoms": ["Cu 1.42 0.82 -0.19", "H -1.42 -0.82 2.74", "S -0.63 -0.37 1.74", "S -0.48 -0.27 -1.26", "S 1.03 2.55 -1.63", "S 2.73 -0.38 -1.63", "S 1.04 2.44 1.46", "S 2.63 -0.32 1.46", "S -2.18 -3.11 1.64", "S -3.78 -0.33 1.64", "W 4.27 0.58 -0.06", "W 2.64 3.41 -0.06", "W -2.21 0.58 0.11", "W -0.60 -2.21 0.11", "W -0.55 3.40 -0.02", "W 2.67 -2.18 -0.02", "S 4.21 2.43 -1.60", "S 1.08 -3.06 1.58", "S -2.11 2.46 1.58", "S 4.19 2.42 1.49"], "next_states_found": [{"higher_by_eV": {"HSE06": 0.07}, "net_spin_μB": 2, "structure": "One Cu lies 0.18 Å along the normal and 0.47 Å sideways from a site of W, with 5 S at 2.30 (×2), 2.33 (×2) and 2.46 Å and 4 W at 2.83, 2.85, 3.25 and 3.28 Å. From it, that site's other neighbours are 1 S at 3.08 Å. One H lies 1.12 Å beyond the sheet's outer plane of atoms, leaning from its nearest atom, with 1 S at 1.35 Å. The Cu and the H are 4.42 Å apart. Its moments are opposed (a broken-symmetry state), so this isn't a true gap between multiplets."}, {"higher_by_eV": {"HSE06": 0.14}, "net_spin_μB": 4, "structure": "One Cu lies 0.22 Å along the normal and 0.45 Å sideways from a site of W, with 5 S at 2.28 (×2), 2.36 (×2) and 2.42 Å and 4 W at 2.85 (×2) and 3.26 (×2) Å. From it, that site's other neighbours are 1 S at 3.36 Å. One H lies 1.73 Å along the normal and 0.82 Å sideways from a site of W, with 1 S at 1.35 Å. The Cu and the H are 2.35 Å apart."}]}, {"charge": -1, "method": "HSE06", "net_spin_μB": 3, "structure": "One Cu lies 0.18 Å along the normal and 0.48 Å sideways from a site of W, with 5 S at 2.29 (×2), 2.33 (×2) and 2.46 Å and 4 W at 2.82, 2.84, 3.22 and 3.33 Å. From it, that site's other neighbours are 1 S at 3.04 Å. One H lies 1.09 Å beyond the sheet's outer plane of atoms, leaning from its nearest atom, with 1 S at 1.35 Å. The Cu and the H are 4.38 Å apart.", "largest_moments_μB": ["Cu 0.52", "W 0.32", "W 0.31", "W 0.27", "S 0.22", "W 0.21", "S 0.21"], "Bader_charges_e": ["Cu +0.64", "H -0.01"], "one_electron_levels_in_the_gap_eV": {"HSE06": ["0.10: up, filled, 77% on S, 15% on Cu, 8% on W", "0.51: up, filled, 59% on W, 38% on S", "0.70: up, filled, 50% on W, 43% on S, 7% on Cu", "0.82: up, filled, 59% on W, 35% on S, 5% on Cu", "0.86: down, filled, 58% on W, 38% on S", "1.63: down, empty, 56% on W, 39% on S", "1.75: down, empty, 51% on W, 38% on S, 10% on Cu", "2.01: down, empty, 60% on S, 33% on Cu, 7% on W"], "r²SCAN+rVV10 with spin–orbit coupling": ["0.20: filled", "0.35: filled", "0.58: filled", "0.65 (×2): filled", "0.98: empty", "1.15 (×2): empty"]}, "charge_correction_eV": 0.77, "nearest_atoms": ["Cu 1.41 0.85 -0.18", "H -1.41 -0.85 2.71", "S -0.61 -0.41 1.71", "S -0.47 -0.30 -1.27", "S 2.66 -0.42 -1.61", "S 1.01 2.57 -1.65", "S 2.57 -0.34 1.45", "S 1.02 2.44 1.46", "S -2.18 -3.14 1.62", "S -3.78 -0.36 1.62", "W 2.61 3.40 -0.07", "W 4.23 0.53 -0.06", "W -2.21 0.53 0.08", "W -0.56 -2.26 0.10", "W -0.57 3.39 -0.03", "W 2.59 -2.25 0.00", "S 4.18 2.39 -1.60", "S -2.11 2.41 1.56", "S 1.05 -3.14 1.61", "S 4.15 2.38 1.49"], "next_states_found": [{"higher_by_eV": {"HSE06": 0.06}, "net_spin_μB": 1, "structure": "One Cu lies 0.16 Å along the normal and 0.51 Å sideways from a site of W, with 5 S at 2.29, 2.31 (×3) and 2.50 Å and 4 W at 2.81 (×2), 3.25 and 3.31 Å. From it, that site's other neighbours are 1 S at 3.05 Å. One H lies 1.09 Å beyond the sheet's outer plane of atoms, leaning from its nearest atom, with 1 S at 1.35 Å. The Cu and the H are 4.39 Å apart. Its moments are opposed (a broken-symmetry state), so this isn't a true gap between multiplets."}, {"higher_by_eV": {"HSE06": 0.16}, "net_spin_μB": 3, "structure": "One Cu lies 0.21 Å along the normal and 0.49 Å sideways from a site of W, with 5 S at 2.29 (×2), 2.34 (×2) and 2.43 Å and 4 W at 2.81, 2.84, 3.23 and 3.34 Å. From it, that site's other neighbours are 1 S at 3.35 Å. One H lies 1.70 Å along the normal and 0.78 Å sideways from a site of W, with 1 S at 1.35 Å. The Cu and the H are 2.33 Å apart."}]}, {"charge": -2, "method": "HSE06", "net_spin_μB": 2, "structure": "One Cu lies 0.19 Å along the normal and 0.50 Å sideways from a site of W, with 5 S at 2.29 (×2), 2.31 (×2) and 2.44 Å and 4 W at 2.81 (×2) and 3.30 (×2) Å. From it, that site's other neighbours are 1 S at 3.02 Å. One H lies 1.07 Å beyond the sheet's outer plane of atoms, leaning from its nearest atom, with 1 S at 1.35 Å. The Cu and the H are 4.36 Å apart.", "largest_moments_μB": ["Cu 0.51", "W 0.22", "W 0.22", "S 0.18", "S 0.18", "S 0.18", "S 0.18"], "Bader_charges_e": ["Cu +0.65", "H -0.03"], "one_electron_levels_in_the_gap_eV": {"HSE06": ["0.30: up, filled, 77% on S, 16% on Cu, 8% on W", "0.84: up, filled, 60% on W, 37% on S", "0.98: up, filled, 47% on W, 43% on S, 9% on Cu", "1.09: up, filled, 57% on W, 39% on S", "0.96: down, filled, 59% on W, 37% on S", "1.14: down, filled, 55% on W, 40% on S, 5% on Cu", "1.92: down, empty, 49% on W, 40% on S, 11% on Cu", "2.24: down, empty, 58% on S, 34% on Cu, 7% on W"], "r²SCAN+rVV10 with spin–orbit coupling": ["0.39: filled", "0.65: filled", "0.73: filled", "0.83: filled", "0.88: filled", "0.92: filled", "1.31: empty", "1.34: empty"]}, "charge_correction_eV": 3.12, "nearest_atoms": ["Cu 1.42 0.82 -0.20", "H -1.42 -0.82 2.68", "S -0.63 -0.36 1.69", "S -0.47 -0.27 -1.28", "S 0.95 2.54 -1.64", "S 2.68 -0.45 -1.64", "S 0.97 2.40 1.43", "S 2.56 -0.36 1.43", "S -2.20 -3.12 1.62", "S -3.80 -0.34 1.62", "W 4.21 0.51 -0.07", "W 2.55 3.39 -0.07", "W -0.60 -2.24 0.09", "W -2.24 0.60 0.09", "W -0.67 3.38 -0.02", "W 2.59 -2.26 -0.02", "S 4.13 2.39 -1.60", "S 4.11 2.37 1.47", "S 1.02 -3.12 1.59", "S -2.19 2.45 1.59"], "next_states_found": [{"higher_by_eV": {"HSE06": 0.13}, "net_spin_μB": 0, "structure": "One Cu lies 0.18 Å along the normal and 0.50 Å sideways from a site of W, with 5 S at 2.29 (×2), 2.31 (×2) and 2.46 Å and 4 W at 2.83 (×2) and 3.30 (×2) Å. From it, that site's other neighbours are 1 S at 3.02 Å. One H lies 1.07 Å beyond the sheet's outer plane of atoms, leaning from its nearest atom, with 1 S at 1.35 Å. The Cu and the H are 4.36 Å apart. Its moments are opposed (a broken-symmetry state), so this isn't a true gap between multiplets."}, {"higher_by_eV": {"HSE06": 0.16}, "net_spin_μB": 0, "structure": "One Cu lies 0.46 Å along the normal and 0.46 Å sideways from a site of W, with 5 S at 2.21, 2.26, 2.29, 2.40 and 2.79 Å and 4 W at 2.79, 2.90, 3.24 and 3.44 Å. From it, that site's other neighbours are 1 S at 3.33 Å. One H lies 1.59 Å along the normal and 0.65 Å sideways from a site of W, with 1 S at 1.37 Å. The Cu and the H are 2.36 Å apart."}]}], "lowest_neutral_shapes_of_the_search": [{"method": "r²SCAN+rVV10, roughly, in the small cell", "above_the_lowest_eV": 0.0, "net_spin_μB": 4, "structure": "One Cu lies 0.22 Å along the normal and 0.42 Å sideways from a site of W, with 5 S at 2.29 (×2), 2.35 (×2) and 2.40 Å and 4 W at 2.86 (×2) and 3.26 (×2) Å. From it, that site's other neighbours are 1 S at 3.06 Å. One H lies 1.12 Å beyond the sheet's outer plane of atoms, leaning from its nearest atom, with 1 S at 1.35 Å. The Cu and the H are 4.41 Å apart."}, {"method": "r²SCAN+rVV10, roughly, in the small cell", "above_the_lowest_eV": 0.14, "net_spin_μB": 4, "structure": "One Cu lies 0.24 Å along the normal and 0.46 Å sideways from a site of W, with 5 S at 2.28 (×2), 2.36 (×2) and 2.39 Å and 4 W at 2.83 (×2) and 3.26 (×2) Å. From it, that site's other neighbours are 1 S at 3.39 Å. One H lies 1.69 Å along the normal and 0.82 Å sideways from a site of W, with 1 S at 1.36 Å. The Cu and the H are 2.35 Å apart."}, {"method": "r²SCAN+rVV10, roughly, in the small cell", "above_the_lowest_eV": 0.14, "net_spin_μB": 0, "structure": "One Cu lies 0.47 Å along the normal and 0.44 Å sideways from a site of W, with 4 S at 2.22, 2.24, 2.27 and 2.33 Å and 4 W at 2.85, 2.89, 3.21 and 3.31 Å. From it, that site's other neighbours are 2 S at 3.02 and 3.32 Å. One H lies 1.60 Å along the normal and 0.77 Å sideways from a site of W, with 1 S at 1.36 Å. The Cu and the H are 2.38 Å apart."}, {"method": "r²SCAN+rVV10, roughly, in the small cell", "above_the_lowest_eV": 0.18, "net_spin_μB": 0, "structure": "One Cu lies 0.46 Å along the normal and 0.42 Å sideways from a site of W, with 4 S at 2.22, 2.25, 2.29 and 2.31 Å and 4 W at 2.88 (×2) and 3.26 (×2) Å. From it, that site's other neighbours are 2 S at 3.02 and 3.04 Å. One H lies 1.09 Å beyond the sheet's outer plane of atoms, leaning from its nearest atom, with 1 S at 1.35 Å. The Cu and the H are 4.36 Å apart."}], "run_times": ["r²SCAN+rVV10 single point in our DFT code (48 atoms): 13 s on 4 vCPUs (AMD EPYC).", "r²SCAN+rVV10 rough relaxations of the search, up to eight in turn, in our DFT code, 24 runs (49 atoms): 75 to 1,751 s each on 4 vCPUs (AMD EPYC 9755).", "relaxations with a learned potential, and not DFT (49 atoms): 3 s on one shared H100.", "r²SCAN+rVV10 single point in our DFT code, 7 runs (108 to 109 atoms): 25 to 157 s each on 16 vCPUs (AMD EPYC, AMD EPYC 9755).", "r²SCAN+rVV10 relaxation in our DFT code, 18 runs (109 atoms): 104 to 265 s each on 16 vCPUs (AMD EPYC 9755, Intel Xeon 6975P-C, Intel Xeon Platinum 8488C).", "HSE06 single point in our DFT code (108 atoms): 15 s on one H200.", "HSE06 relaxation in our DFT code, 19 runs (109 atoms): 17 to 36 s each on one H100.", "HSE06 search for a lower electronic state in our DFT code, 5 runs (109 atoms): 39 to 55 s each on one H100.", "r²SCAN+rVV10 search for a lower electronic state in our DFT code, 9 runs (109 atoms): 395 to 1,913 s each on 16 vCPUs (AMD EPYC 9755).", "screened hybrid single point in our DFT code (108 atoms): 26 s on one H100.", "screened hybrid single point with a search for a lower electronic state in our DFT code, 5 runs (109 atoms): 98 to 124 s each on one H100.", "rev-vdW-DF2 single point in our DFT code (108 atoms): 22 s on 16 vCPUs (AMD EPYC).", "rev-vdW-DF2 relaxation with a search for a lower electronic state in our DFT code, 5 runs (109 atoms): 291 to 409 s each on 16 vCPUs (AMD EPYC 9755, Intel Xeon 6975P-C).", "r²SCAN+rVV10 spin–orbit single point in our DFT code (108 atoms): 12 s on one H200.", "r²SCAN+rVV10 spin–orbit single point with a search for a lower electronic state in our DFT code, 5 runs (109 atoms): 35 to 64 s each on one H100."]}